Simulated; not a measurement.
{"formula": "TbPdTl", "space_group": "P-62m", "property": "Bader charges", "method": {"name": "r²SCAN, with Bader's analysis of the density", "program": "our DFT code", "known_error": "In our tests on ten compounds of lanthanides with 4f in the core, our DFT code's charge on the lanthanide was 0.03 to 0.08 e higher than VASP's, and no other element's differed by more."}, "notes": ["Sites are numbered by element in the order of the structure's list, and are given only where an element's atoms differ by 0.05 e or more.", "A Bader charge is not an oxidation state: in a salt it's usually smaller, and in an alloy it also counts how the atoms share the space.", "Our own script averages the atoms' charges, and gives any maximum of the density on a bond between two like atoms of a non-metal or metalloid to those atoms.", "Electrons between the atoms, as in an electride, count as an atom's unless the density has a maximum there.", "The values leave out spin–orbit coupling.", "The remaining notes are on the crystal's structure and ground state.", "Tb is calculated as trivalent, with its 4f electrons held in the core, so their moment and levels are left out. Its PAW file is pslibrary's, regenerated with an added f projector that was set by agreement with VASP.", "The ground state's values with spin–orbit coupling are our DFT code's without it, plus the changes that VASP finds in r²SCAN, since our DFT code can't add it with our PAW files that hold 4f electrons in the core."], "caution": "The crystal's structure or ground state is in some doubt; see the notes after the results.", "structure": {"cell": {"a": 7.806, "c": 3.777}, "sites": [["Tb", "3f", 0.403, 0, 0], ["Pd", "1a", 0, 0, 0], ["Pd", "2d", "1/3", "2/3", 0.5], ["Tl", "3g", 0.7325, 0, 0.5]], "relaxed_in": "r²SCAN", "starting_structure": "a measured one from the Crystallography Open Database"}, "values": {"mean_charges_e": {"Tb": 1.58, "Pd": -1.08, "Tl": -0.49}, "charges_of_unlike_sites_e": {"Pd1": -0.73, "Pd2": -1.26}, "mean_basin_volumes_Å3": {"Tb": 17.7, "Pd": 23.2, "Tl": 25.6}}, "ground_state": {"method": "r²SCAN", "program": "our DFT code", "energy_above_hull_meV_per_atom": 0, "magnetic_order_without_4f_moments": "none"}, "notes_on_the_results": {"notes": ["The remaining notes are on the crystal's structure and ground state.", "Learned potentials relaxed some other structures of this formula and put them higher, and DFT didn't calculate them, so one may still be lower."]}, "run_times": {"this_property": ["Our DFT code, r²SCAN single point with Bader charges (9 atoms, 637 k-points): 34 s on 4 vCPUs (AMD EPYC)."]}}